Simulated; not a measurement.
{"formula": "Pb2ZrTiO6", "space_group": "I4mm", "property": "point defect", "of": {"defect": "O vacancy", "site": ["O", "2a", 0, 0, 0.4527]}, "method": {"name": "r²SCAN supercell at one k-point, searched from several starting structures in PBEsol, corrected for its size, and set against HSE06's band edges, with the energies of the states that are stable or nearly so from a larger supercell of 130 atoms", "program": "VASP 6.6.1, with our DFT code for the band edges and the permittivity, and pydefect 0.10.1 for the correction", "known_error": "Seven anion vacancies' levels were 0.6 eV from measured ones on average; formation energies were 0.5 eV off for Schottky and Frenkel pairs, nearly all in halides, and a like calculation of neutral oxygen vacancies was 0.8 eV off; those tests had no larger supercell."}, "notes": ["The remaining notes are on the crystal's structure and ground state.", "The gap in r²SCAN is typically 20 to 30% too narrow, by our tests."], "caution": "Some of these results are doubtful; see the notes after them.", "values": {"host_band_gap_eV": 3.4, "stable_charges": [2, 0], "further_charges_may_be_stable": true, "transition_levels": [{"charges": "+2/0", "above_valence_band_eV": 2.86, "below_conduction_band_eV": 0.54}], "formation_energy_with_fermi_level_at_valence_band_top_eV": {"+2": -2.98, "+1": 0.08, "0": 2.74}, "formation_energy_with_fermi_level_in_mid_gap_eV": 0.42, "growth_for_these_energies": {"favours_the_defect": "most", "chemical_potentials_from_elements_at_0_K_eV": {"O": -2.5}, "in_equilibrium_with": ["the phases into which the crystal would decompose, in its place", "elemental Pb", "solid ZrO₂ from the Materials Project", "solid PbTiO₃ from the Materials Project"]}, "opposite_growth": {"chemical_potentials_from_elements_at_0_K_eV": {"O": -1.1}, "in_equilibrium_with": ["the phases into which the crystal would decompose, in its place", "O₂ gas at 1000 K and 1 bar"], "adds_to_formation_energy_eV": 1.4}, "capture_of_a_carrier": {"charge_before": 0, "captures": "hole", "zero_phonon_line_eV": 2.66, "relaxation_energy_eV": 0.79, "mean_phonon_energy_meV": 40, "huang_rhys_factor": null, "classical_barrier_to_nonradiative_capture_eV": 1.12, "emission_peak_if_radiative_eV": 1.88, "emission_width_at_300_K_eV": 0.52}}, "structure": {"cell": {"a": 5.679, "c": 8.428}, "sites": [["Pb", "4b", 0, 0.5, 0], ["Zr", "2a", 0, 0, 0.2235], ["Ti", "2a", 0, 0, 0.7208], ["O", "2a", 0, 0, 0.4527], ["O", "2a", 0, 0, 0.9351], ["O", "8c", 0.2427, 0.2427, 0.6829]], "relaxed_in": "r²SCAN", "starting_structure": "an ordered model of a disordered alloy, made by putting other elements into a structure from the Materials Project or the Crystallography Open Database and relaxing it with the learned potential PET-OMat"}, "ground_state": {"method": "r²SCAN", "program": "our DFT code", "energy_above_hull_meV_per_atom": 31, "magnetic_order": "none"}, "notes_on_the_results": {"notes": ["Charges from +2 to 0 were calculated, in a supercell of 60 atoms whose images lie 9.9 Å apart. There, at one mean-value k-point, away from Γ, VASP relaxed 19 defect structures with PBEsol, and then, with r²SCAN, the best at each charge that the defect held. A relaxation stops, often at its first step in the second functional, once it is predicted to gain under 4 meV more in the first or 8 meV in the second, and that gain is counted. One that runs out of steps may have up to 50 meV left. The size correction (after Kumagai and Oba) uses a static permittivity taken as 25 to over 200 by axis. In our DFT code's perturbation theory with r²SCAN a polar vibration is too near zero in frequency to fix the permittivity, and that vibration is taken as real and very soft. Each of three sites of O had its own search through the charges. The numbers here are for the site O1, on which the defect costs least in r²SCAN, to within 0.1 eV, in mid-gap.", "Aligned by the mean electrostatic potential, HSE06's valence-band top lies 0.41 eV below r²SCAN's, and its conduction-band bottom 0.39 eV above r²SCAN's, whose gap is 2.60 eV with the supercell's settings. These values leave out spin–orbit coupling, which narrows the ground state's gap by 0.06 eV. Unless it is said below, a deep level stays put while those edges move, so its depth changes by that edge's shift.", "With r²SCAN, VASP also relaxed the states that are stable or nearly so in a larger supercell, of 130 atoms whose images lie 12.7 Å apart, and corrected them likewise. That changed their energies by +0.01 eV at +2, +0.01 eV at +1, +0.04 eV at +1 with the electron trapped and +0.07 eV at 0. The results include those changes, while the structures, the relaxation that follows a capture and any other state's energy are the first cell's. Counting from the valence-band top, the first cell alone gave (+2/0) at 2.83 eV.", "The level (+2/0) takes more than one electron at once (negative U), and there the charge +1 lies 0.20 eV higher.", "At a charge of +2, its nearest Zr (at first 1.93 Å away) moves about 0.5 Å outwards, and its nearest Ti (at first 2.26 Å away) moves about 0.1 Å outwards. At a charge of 0, its nearest Zr (at first 1.93 Å away) moves about 0.4 Å outwards, and its nearest Ti (at first 2.26 Å away) moves about 0.1 Å outwards.", "These energies put the crystal 31 meV per atom above its competing phases of other formulas, so it is taken as level with them, which narrows the chemical potentials' range or fixes them.", "At a charge of 0 the defect can capture a hole from the valence-band top, which frees 2.66 eV. The atoms then move, by 7.6 amu^½ Å in mass-weighted distance, and give 0.79 eV to phonons, so the emission peaks at 1.88 eV. Of that relaxation, 0.30 eV is the correction for the cell's size, mostly for the ions' polarisation beyond it. The motion and its forces are only those within the cell. By the forces that set off that motion, the phonons' mean energy is 40 meV, and so the Huang–Rhys factor is 19. That makes the band 0.42 eV wide at half its height in the cold, and 0.52 eV at 300 K. The two states' parabolas cross 1.1 eV up, which is the classical barrier to capture without light. Any error in HSE06's gap passes into these energies. This capture is at the level (+1/0), 2.66 eV above the valence-band top and 0.74 eV below the conduction-band bottom. That isn't among the levels above, since the state at a charge of +1 misses being stable by 0.20 eV where it comes nearest. In that state, with one unpaired electron and 34% of the atoms' spin on one Pb and one Zr, its nearest Zr (at first 1.93 Å away) moves about 0.4 Å outwards, and its nearest Ti (at first 2.26 Å away) moves about 0.1 Å outwards. Stiff modes rule the phonons' mean energy, and far softer ones the atoms' motion, so that Huang–Rhys factor can't be trusted. In our tests in GaN, this method's emission peaks were 0.15 to 0.9 eV too low.", "No run was made at a negative charge, since the search stops where PBEsol shows no level of the defect's own for more electrons, so such a state isn't ruled out.", "The levels on the other sites are only for information, and are from r²SCAN's energies in the first supercell, counted from HSE06's valence-band top. On O2 it costs 0.07 eV more in mid-gap, and has (+2/0) at 2.81 eV. On O3 it costs 0.58 eV more in mid-gap, and has (+2/0) at 2.60 eV.", "O₂ is taken as no richer than at 1000 K and 1 bar, and all else is at 0 K. With the Fermi level less than 1.49 eV above the valence-band top its energy is below zero, so it would form until it had pushed the Fermi level back.", "An element's sites are numbered in the order in which the structure lists them. In such a compound of Pb and Ti, HSE06's gap may be too wide as well as too narrow, and the levels' depths err with it. The edges' error also passes into the formation energies of charged states, and of those with a shallow or localised carrier.", "The remaining notes are on the crystal's structure and ground state.", "Another structure of this formula, one from the Materials Project in space group P4mm, lies 10 meV per atom below the crystal."]}, "run_times": {"this_property": ["Our DFT code, HSE06 single point with band energies (10 atoms, 75 k-points, bands at 5 k-points): 39 s on 16 vCPUs (AMD EPYC).", "Our DFT code, r²SCAN single point with band energies (10 atoms, 5×5×5 k-mesh, bands at 4 k-points): 8 s on 4 vCPUs (AMD EPYC).", "Our DFT code, r²SCAN DFPT Γ-point phonons, permittivity and Born charges with their ground state (10 atoms, 75 k-points, 75-point k-mesh for the density and further k-points of its own for the field's response): 17 s on 16 vCPUs (AMD EPYC).", "Our DFT code, r²SCAN DFPT Γ-point phonons with their ground state (10 atoms, 7×7×7 k-mesh): 32 s on 16 vCPUs (AMD EPYC).", "pydefect, finite-size charge corrections, 32 runs: 2 to 7 s each on 4 vCPUs (AMD EPYC), summing to 1.7 min.", "Its runs, timed or not, include those on the perfect crystal, and any on an element, but not those behind its hull of competing phases."]}}